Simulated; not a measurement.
{"formula": "Na2TlPuCl6", "space_group": "R3", "property": "band gap", "method": {"name": "HSE06, without phonons or spin–orbit coupling", "program": "dft", "known_error": "We have no test on such magnets, and in our tests on four magnetic dioxides of actinides HSE06 missed the measured gap by 0.3 eV on average."}, "notes": ["The least direct gap is taken within one spin.", "HSE06's band edges were sought on its k-mesh, at points where the ground state's bands lie at or near their edges, and where its own levels pointed to a narrower gap. So a place that symmetry doesn't fix is usually taken from those bands, and is only rough.", "Spin–orbit coupling, which is left out, splits a partly filled f shell, and may change this gap markedly.", "Coordinates of k are in the reciprocal axes of the conventional cell.", "The remaining notes are on the crystal's structure and ground state.", "A partly filled 5f shell has several states in r²SCAN, and a calculation can end in one that is up to 0.1 eV per atom above the lowest, with another gap and another ranking of the magnetic orders.", "r²SCAN puts the filled 5f levels of plutonium too high and the empty ones too low, so the real gap may be much wider than r²SCAN's, as it was by 1.5 to 2 eV in our tests of three dioxides.", "r²SCAN+rVV10 can choose the wrong magnetic order, or give one to a crystal that really has none."], "caution": "The crystal's structure or ground state is in some doubt; see the notes after the results.", "structure": {"cell": {"a": 7.144, "c": 19.136}, "sites": [["Na", "3a", 0, 0, 0], ["Na", "3a", 0, 0, 0.4844], ["Tl", "3a", 0, 0, 0.2063], ["Pu", "3a", 0, 0, 0.6823], ["Cl", "9b", -0.0086, 0.3354, 0.4169], ["Cl", "9b", 0.0179, 0.597, 0.2544]], "relaxed_in": "r²SCAN+rVV10", "starting_structure": "a calculated one from the Alexandria database"}, "values": {"band_gap_eV": 3.67, "gap_type": "indirect, but nearly direct", "valence_top_at": "near k = (0.33, 0, 0.33)", "conduction_bottom_at": "zone-boundary point k = (0, 0.5, 1)", "least_direct_gap_eV": 3.68, "least_direct_gap_at": "zone-boundary point k = (0.5, 0, 0.5)", "band_gap_with_spin_orbit_eV": null}, "ground_state": {"method": "r²SCAN+rVV10", "program": "dft", "energy_above_hull_meV_per_atom": 56, "band_gap_eV": 1.13, "band_gap_with_spin_orbit_eV": 0.98, "magnetic_order": "ferromagnetic", "kind_of_order_is_decided_in_this_method": false}, "notes_on_the_results": {"notes": ["Both edges belong to the majority spin.", "HSE06 with spin–orbit coupling isn't set up here for magnets. The change that the coupling makes in r²SCAN+rVV10 would leave a gap of 3.51 eV, but what it does to this partly filled shell there needn't hold in HSE06.", "The remaining notes are on the crystal's structure and ground state.", "The ground state's moments on plutonium are the spins alone, without the orbital moments that spin–orbit coupling brings. The real moments on plutonium, and their order, may be quite different, or they may vanish.", "The magnetic order is undecided, since the lowest states are too close to rank with confidence.", "A distortion to a lower symmetry strains the crystal by up to 0.5% and shifts atoms by up to 0.05 Å, which is averaged out in the structure that is given."]}, "run_times": {"this_property": ["HSE06 single point with band energies, 2 runs (10 atoms, 3×3×3 k-mesh, bands at 7 k-points, spin-polarised): 5.8 to 7.9 min each on 16 vCPUs (Intel Xeon).", "PBEsol+U single point, 2 runs (10 atoms, 12 k-points, spin-polarised): 7 to 17 s each on 4 vCPUs (AMD EPYC).", "PBEsol+U search for the lowest filling of the orbitals (10 atoms, 12 k-points, spin-polarised, light settings): 68 s on 4 vCPUs (Intel Xeon).", "Together these used 3.8 vCPU-hours."]}}